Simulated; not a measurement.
{"defect": "a vacancy of O", "place": "6.5 Å from the electrode's outer plane at interface 1, in the monoclinic HfO₂", "stack": "monoclinic HfO₂(010) between W(110) electrodes with 5.6 more O per nm²", "series": ["A vacancy of O (3-fold in the interior), in a stack of monoclinic HfO₂(010) between W(110) electrodes with 5.6 more O per nm², by its depth"], "model": "The clean cell has 255 atoms and an area of 107 Å², with sides of 10.6 and 10.2 Å. It repeats the electrode and the oxide with no vacuum, so it's a shorted capacitor with two interfaces, whose outer planes of metal are 21.5 Å apart. The electrode is 5 atomic planes of bcc W(110). It's strained by +1.9% and −1.6% in the plane, to fit the oxide, which has r²SCAN's lattice. The oxide has 6 O atoms beyond its formula for each interface. From interface 1 to 2, its planes of 8 cations have 14, 16, 16, 16, 16, 16, 16 and 14 O atoms before, between and after them. The learned potential PET-MAD annealed its faces from 2200 K, with springs that kept the electrode whole and the layers from mixing. r²SCAN took the lowest of 3 such stacks, tried 28 local disturbances on it (none of the last round lowered it by over 0.06 eV), and relaxed its atoms and period. It is one model, and a real interface has many structures.", "method": "Plane-wave PAW DFT, with waves that fade out about a cutoff of 510 eV and end at 561, a shifted 2×2×1 k-mesh and 0.2 eV of Gaussian smearing, extrapolated to none. The meta-GGA r²SCAN and the screened hybrid HSE06 each relaxed all the atoms, and the meta-GGA LAK is a single point on r²SCAN's structures. Each functional's last run had a search for lower electronic states, and a free spin unless a note says otherwise. A hybrid gives the oxide the widest gap of these, and is the least suited to the metal. The learned potential PET-MAD relaxed 9 starts at this site. r²SCAN relaxed 1 of the resulting forms and the unrelaxed site, and then the lowest with its ions moved as for a higher and a lower charge. HSE06 began from r²SCAN's lowest, from any near rival of another charge, from the unrelaxed site, and with those moves if a level lay near the Fermi level. Before r²SCAN's lowest form was chosen, another learned potential relaxed 64 distortions of the best so far, which gave no new form to try. The lattice is the clean stack's. Every formation energy includes r²SCAN's step to a 4×4×1 mesh, which is −0.03 eV. The oxide's band edges are its bulk's in the same functional, lined up by the potential at its inner atoms. The cell is neutral, so any charge on the defect comes from the electrodes, whose Fermi level sets it. Every value is for this cell's 9.4 × 10¹³ defects per cm², with no correction to a lone defect. Inside the oxide that density favours smaller charges, lowers a positive defect's levels and raises a negative one's. No value has vibrations or temperature.", "known_errors": "Against 10 measured barriers for electrons, in stacks with stoichiometric interfaces, HSE06 was 1.34 eV off on average (42% of their size), mostly too low. That failed our check, as it did no better between like cases than predicting no change. Against 8 measured barriers for electrons, in stacks with oxidised interfaces, HSE06 was 0.80 eV off on average (25% of their size), mostly too low. That failed our check, as it did no better between like cases than predicting no change. A defect's shift of the barrier had the measured sign in 9 of 9 cases in HSE06, as a median over sites, though 7 of those medians were under 0.1 eV. No formation energy or size of a shift was checked. Where this model's barriers differ from a real gate's, a defect inside the oxide can take another charge there, and its energy differs by about its charge times that. In r²SCAN, doubling the cell's area (at one k-point) lowered the formation energies of charged defects inside the oxide by 0.07 to 0.21 eV in HfO₂ (four cases, averaging 3.5% of their mean size) and by 0.4 to 0.5 eV in SiO₂ (three, 23%). It moved two in amorphous Al₂O₃ by −0.1 and +0.7 eV, the second of which had rebuilt the small cell's glass, and two at an interface by up to 0.06 eV. A harder search, from other random starts, agreed within 0.02 eV in 22 of 23 sampled cases, and lowered one O vacancy in a glass by 1.4 eV (23%). Both used only PET-MAD. Further starts from another learned potential lowered 5 of 50 cases by over 0.1 eV, by a median of 0.4 eV (19%) and up to 4.8, and the method says whether this case had those. No search annealed, so a lower form can still be missed, above all in a glass.", "notes": ["In HSE06 charge +1 is as low, within 0.01 eV, and may well be the lower for a lone defect.", "In LAK charge +1 is only 0.03 eV higher, and may well be the lower for a lone defect.", "In r²SCAN charge 0 is only 0.01 eV higher."], "conventions": "A formation energy exchanges atoms with O₂ molecules. Edges and peaks count from the Fermi level, and the near atoms' places from the defect, with z rising through the oxide from interface 1 to 2. The barrier runs from the Fermi level to the oxide's conduction edge, and HSE06's is for its own relaxed stack. The bands' shift fades towards a far electrode because the two are shorted. A peak is one in the density of Kohn–Sham states on the oxide's atoms near the defect, between −5 and +2.8 eV, and isn't a charge transition level. An orbital of both spins that lay wholly on those atoms would count as two states. The defect's charge state counts from the clean site, and is inferred from the count of electrons, the spin and the electrode's gain of Bader electrons, where those agree. Other charge states are given if they were found within 0.7 eV in r²SCAN, or 0.35 in HSE06. The electrode's gain is a tenth to four fifths of the charge, since the oxide's polarisation offsets part of it, and its outer layer can take part. The energy of moving this site's O atom elsewhere is the vacancy's formation energy plus that of the O in its new place, in a separate cell with r²SCAN's structure, so the two don't interact. A negative scavenging energy means that the electrode's interior would take it. An O that is added at the interface often takes another's site and pushes that one along it or into the oxide, so its energy depends on this model's structure.", "the_site_in_the_clean_stack_in_r²SCAN": [{"atom": "O119", "bonds_angstrom": ["Hf 2.04", "Hf 2.06", "Hf 2.12"], "bader_charge": -1.34}], "formation_energy_eV": {"HSE06": 6.49, "LAK": 6.68, "r²SCAN": 6.76}, "inferred_charge_state": {"HSE06": "0", "LAK": "0", "r²SCAN": "+1"}, "other_charge_states_found_eV_higher": {"HSE06": {"+1": 0.0}, "LAK": {"+1": 0.03}, "r²SCAN": {"0": 0.01}}, "scavenging_energies_eV": {"between the electrode's inner atoms": {"HSE06": 7.05, "LAK": 7.33, "r²SCAN": 6.92}}, "moving_its_O_to_the_nearer_interface_eV": {"HSE06": 2.7, "LAK": 2.77, "r²SCAN": 2.7}, "electron_barrier_of_the_clean_interface_eV": {"HSE06": 1.43, "LAK": 1.19, "r²SCAN": 1.08}, "agreement_of_the_functionals": {"formation_energy": "the same sign in all, with a spread of 0.27 eV, or 4% of its mean size"}, "relaxed_structure": {"HSE06": {"bonds_angstrom": {"Hf135": {"O143": 2.04, "O130": 2.14, "O147": 2.14, "O120": 2.15, "O125": 2.2, "O150": 2.3}, "Hf111": {"O95": 2.03, "O107": 2.1, "O122": 2.14, "O97": 2.14, "O127": 2.19, "O100": 2.28}, "Hf115": {"O131": 2.01, "O107": 2.03, "O125": 2.12, "O103": 2.15, "O121": 2.3, "O99": 2.41}}, "distances_across_the_vacancy_angstrom": {"Hf111–Hf115": {"now": 3.25, "clean": 3.29}, "Hf135–Hf115": {"now": 3.37, "clean": 3.43}, "Hf135–Hf111": {"now": 3.81, "clean": 3.91}}, "largest_move_of_a_host_atom_angstrom": {"within 5 Å": 0.08, "beyond": 0.02}, "near_atoms_angstrom": {"Hf135": [0.87, -1.02, 1.44], "Hf111": [-0.02, 1.73, -1.04], "Hf115": [-1.74, -1.01, -0.7], "O125": [-0.53, -2.37, 0.4], "O107": [-1.66, 0.67, -1.82], "O95": [1.03, 0.63, -2.39], "O130": [2.59, 0.03, 0.74], "O131": [-2.62, -0.01, 0.8], "O143": [0.9, 0.69, 2.54], "O122": [1.29, 2.61, 0.41], "O127": [-1.35, 2.6, 0.46], "O99": [-0.34, -2.04, -2.38], "O120": [2.11, -2.42, 0.37], "O147": [-0.37, -1.93, 2.93], "Hf109": [0.85, -3.33, -1.1], "O102": [2.34, -1.9, -2.11], "Hf139": [-2.62, 1.72, 1.93], "O97": [-1.19, 3.11, -2.19], "O121": [-3.18, -2.45, 0.37], "O100": [1.41, 3.18, -2.07], "O103": [-2.99, -2.0, -2.15], "O150": [2.28, -1.91, 3.02]}}, "r²SCAN": {"bonds_angstrom": {"Hf135": {"O143": 2.04, "O147": 2.11, "O150": 2.11, "O130": 2.14, "O120": 2.14, "O125": 2.17}, "Hf111": {"O95": 2.02, "O97": 2.07, "O107": 2.1, "O122": 2.12, "O127": 2.18, "O100": 2.19}, "Hf115": {"O107": 2.03, "O131": 2.03, "O103": 2.06, "O125": 2.11, "O121": 2.27, "O99": 2.34}}, "distances_across_the_vacancy_angstrom": {"Hf111–Hf115": {"now": 3.41, "clean": 3.29}, "Hf135–Hf115": {"now": 3.57, "clean": 3.43}, "Hf135–Hf111": {"now": 4.08, "clean": 3.91}}, "largest_move_of_a_host_atom_angstrom": {"within 5 Å": 0.2, "beyond": 0.06}}, "r²SCAN's other form, which is the lowest in LAK": {"bonds_angstrom": {"Hf135": {"O143": 2.04, "O147": 2.14, "O130": 2.14, "O120": 2.15, "O125": 2.19, "O150": 2.29}, "Hf111": {"O95": 2.02, "O107": 2.1, "O122": 2.13, "O97": 2.14, "O127": 2.2, "O100": 2.29}, "Hf115": {"O131": 2.01, "O107": 2.03, "O125": 2.12, "O103": 2.14, "O121": 2.31, "O99": 2.42}}, "distances_across_the_vacancy_angstrom": {"Hf111–Hf115": {"now": 3.25, "clean": 3.29}, "Hf135–Hf115": {"now": 3.36, "clean": 3.43}, "Hf135–Hf111": {"now": 3.81, "clean": 3.91}}, "largest_move_of_a_host_atom_angstrom": {"within 5 Å": 0.09, "beyond": 0.03}}}, "other_minima_without_the_electronic_search": {"HSE06": [{"eV_higher": 0.44}]}, "electrons": {"HSE06": {"oxide_edges_nearest_the_defect_in_the_clean_stack_eV": {"valence": -4.13, "conduction": 1.55}, "those_edges_as_the_layer_of_defects_shifts_them_eV": {"valence": -4.12, "conduction": 1.56}, "peaks_that_it_adds_in_that_gap": [{"eV": -0.73, "state": "filled", "states_on_the_near_atoms": 1.8, "mostly_on": ["Hf135", "Hf111", "Hf115"]}], "bader_electrons_gained_by_the_electrode": 0.01, "bader_charges": {"Hf135": 2.38, "Hf111": 2.42, "Hf115": 2.26}, "their_changes_from_the_clean_stack": {"Hf135": -0.39, "Hf111": -0.36, "Hf115": -0.51}, "spin_on_the_near_atoms_muB": 0.0, "shift_of_the_oxide's_bands_eV_by_distance_from_that_interface": {"4 Å": 0.0, "8 Å": 0.01, "12 Å": 0.01, "15 Å": 0.01, "18 Å": 0.0}}, "LAK": {"oxide_edges_nearest_the_defect_in_the_clean_stack_eV": {"valence": -3.5, "conduction": 1.3}, "those_edges_as_the_layer_of_defects_shifts_them_eV": {"valence": -3.5, "conduction": 1.31}, "peaks_that_it_adds_in_that_gap": [{"eV": -0.55, "state": "filled", "states_on_the_near_atoms": 1.8, "mostly_on": ["Hf135", "Hf111", "Hf115"]}], "bader_electrons_gained_by_the_electrode": 0.01, "bader_charges": {"Hf135": 2.38, "Hf111": 2.42, "Hf115": 2.25}, "their_changes_from_the_clean_stack": {"Hf135": -0.41, "Hf111": -0.36, "Hf115": -0.52}, "spin_on_the_near_atoms_muB": 0.0, "shift_of_the_oxide's_bands_eV_by_distance_from_that_interface": {"4 Å": 0.0, "8 Å": 0.01, "12 Å": 0.01, "15 Å": 0.01, "18 Å": 0.0}}, "r²SCAN": {"oxide_edges_nearest_the_defect_in_the_clean_stack_eV": {"valence": -3.39, "conduction": 1.19}, "those_edges_as_the_layer_of_defects_shifts_them_eV": {"valence": -3.62, "conduction": 0.96}, "peaks_that_it_adds_in_that_gap": [{"eV": -1.06, "state": "filled", "states_on_the_near_atoms": 0.9, "mostly_on": ["Hf111", "Hf135", "Hf115"]}, {"eV": 0.45, "state": "empty", "states_on_the_near_atoms": 0.8, "mostly_on": ["Hf111", "Hf115", "Hf135"]}], "bader_electrons_gained_by_the_electrode": 0.4, "bader_charges": {"Hf135": 2.56, "Hf111": 2.48, "Hf115": 2.48}, "their_changes_from_the_clean_stack": {"Hf135": -0.17, "Hf111": -0.25, "Hf115": -0.25}, "spin_on_the_near_atoms_muB": 0.88, "shift_of_the_oxide's_bands_eV_by_distance_from_that_interface": {"4 Å": -0.17, "8 Å": -0.25, "12 Å": -0.2, "15 Å": -0.14, "18 Å": -0.07}}}, "run_times": ["search of the defect's forms with the learned potential PET-MAD, 3 runs (254 to 256 atoms): 118 to 337 s each on 16 vCPUs (AMD EPYC, Intel Xeon).", "relaxation with r²SCAN, 13 runs (255 to 256 atoms): 265 to 923 s each on 16 vCPUs (AMD EPYC, Intel Xeon).", "single point with r²SCAN, 8 runs (254 to 256 atoms): 250 to 4,383 s each on 32 vCPUs (AMD EPYC, Intel Xeon).", "relaxation with r²SCAN, 4 runs (254 atoms): 911 to 2,376 s each on 32 vCPUs (AMD EPYC, Intel Xeon).", "relaxations with a learned potential, and not DFT, 3 runs (254 to 256 atoms): 8 to 16 s each on one shared H100.", "single point with r²SCAN (254 atoms): 92 s on one H200.", "single point with HSE06, 6 runs (254 to 256 atoms): 214 to 298 s each on one H200.", "relaxation with HSE06, 6 runs (254 to 255 atoms): 44 to 93 s each on one H200.", "single point with LAK, 5 runs (254 to 256 atoms): 1,233 to 3,018 s each on 32 vCPUs (AMD EPYC, Intel Xeon).", "survey of an interstitial's places with the learned potential PET-MAD, 2 runs (256 atoms): 121 to 196 s each on 16 vCPUs (AMD EPYC).", "single point with PBEsol, 3 runs (255 to 256 atoms): 559 to 1,747 s each on 32 vCPUs (AMD EPYC, Intel Xeon)."]}